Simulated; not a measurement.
{"film": "TiSi2", "face": "C54-TiSi₂(131)", "precursor": "Ti(N(CH3)2)4", "co_reactants": ["SiH3Cl"], "about": "A calculated cycle of thermal atomic layer deposition (ALD), in growth on one face of the film itself, so it says nothing of nucleation on another material. Its values are calculated, and use a measurement only where they say so. The precursor and the process may never have been tried, and volatility wasn't calculated. * marks an adsorbed species, (g) a gas and (s) a solid. Formulas show which atoms are joined, and no multiple bonds.", "caveat": "In rev-vdW-DF2's tests of this slab with Cl, CO and an adatom, a finer k-mesh than the energies' moved an energy of adsorption by up to 0.01 eV (0.8%), a wider cell (where the site was the same) by 0.008 eV (0.5%), and more held layers by 0.01 eV (0.7%), where the percentages are of those energies' mean size. By rev-vdW-DF2's static energies this ending would take up more Si even at the film's Si-poor limit, so a lone fragment here binds to a face that would probably be partly covered. The film is taken to be this form of the crystal, though it may grow in another, or be amorphous.", "series": ["Thermal ALD on C54-TiSi₂(131) with SiH3Cl, in which the metal's precursor changes", "Thermal ALD on C54-TiSi₂(131) from Ti(N(CH3)2)4, in which the co-reactant changes", "Thermal ALD from Ti(N(CH3)2)4 and SiH3Cl, in which the film or its face changes"], "conditions": "Ti(N(CH3)2)4 at 10 Pa for 2 s, then SiH3Cl at 100 Pa for 10 s, each followed by 5 s in vacuum.", "method": {"slab": "The slab was cut from the crystal at rev-vdW-DF2's lattice (a = 4.805, b = 8.267, c = 8.541 Å), and is 7.5 Å thick, with its lowest 50% of atoms held and Si and Ti outermost. In rev-vdW-DF2 its surface energy is 10% above that of the lowest face that was tried, (111), at chemical potentials midway between those of the film's equilibria with its two neighbouring solids.", "dft": "Plane-wave PAW DFT in our DFT code. Each adsorbed fragment and each step was calculated alone on a slab about 11 to 14 Å wide. Learned potentials proposed poses and paths, and rev-vdW-DF2 gave the structures and the adsorbates' harmonic vibrations. r²SCAN+rVV10, optB88-vdW and RPBE are single points on those. optB88-vdW is close kin to rev-vdW-DF2, so their agreement shows little. RPBE has no dispersion, and can leave a molecule unbound on those structures, which acts as a false barrier to its landing, so its kinetics means little for bulky precursors.", "network": "The steps were listed by rule: the loss of each ligand, the scissions of small fragments, chosen transfers of H and of ligands, and the ways to volatile products. A step outside that list may be faster. A metal complex or silane that any of our cycles doses is taken only in the pose in which it lands, even where a step makes it on the face. Some have a form that is lower by 0.2 to about 2 eV, so such a step can be far too slow. A larger ligand breaks down only by the one or two routes that a rough search with the learned potential PET-MAD found easiest, and takes H in one order. That choice matters: for one Ru precursor, adding other cycles' carbon fragments cut the growth 7 to 600 times, and the precursor's own deposition thousands of times.", "rates": "Harmonic transition-state theory, on the adsorbates' own modes less a saddle's lowest, with those under 50 cm⁻¹ raised to that, and ideal gases with their full entropy. There's no tunnelling, and equivalent paths count once. Diffusion and a molecule's landing in its adsorbed state are assumed to have no barrier. An atom joins or leaves a solid, with no barrier, as a bare adatom. On a flat face a lone one usually lies well above the solid, so the last ligand may leave more easily at a real step or island. A metal atom can also do so with one of the face's O, as at a kink, and in a further run with one halogen. Either can give etching, which may or may not be real. Where DFT's layers of a compound film's own elements, or of Al or Zn, gather into islands, atoms also pass straight between those and the solids, which can speed etching as well as growth, though a step's values are a lone adatom's. Other atoms first have to leave theirs.", "simulation": "Our own mean-field rate equations, with 15 sites a nm² and nothing fitted to measurements, ran from the clean face for up to 100 cycles. Residues can go on building up for thousands, so even a growth that isn't marked as still changing may later fall, or stop. By-products never return, one with a metal, Si or B but no C or H leaves no faster than its vapour pressure in that functional allows (where it isn't also a reactant, and the calculated solids and 100 Pa of O2 can make it up; RPBE's is often many powers of ten above the others', and can give false etching), and the face keeps its structure. In a cycle, residues stay on top and block the face, and a solid that their chemical potentials favour is only noted. The precursor was also run by itself, on the steps that all its cycles on this face share, and once more with its metal's carbides, nitrides, oxides and phosphides free to grow and one atomic layer of the film within reach. Any carbon of its own can also become graphite, with no barrier, in a third such run, and in no other. In those three its own O, and its N except on a nitride, are crowded as its other fragments are. No other solid has a surface of its own, so the model can miss the growth of an oxide that ends a real window. The cycles ended sooner only where they repeated exactly, or were very slow to integrate. Any others are marked as still changing if their deposit varied by over 5% plus 0.005 atoms a nm² in the last 30, unless they swing. A swing's mean can depend on the time steps. The metal and each calculated compound of the film's two elements can grow, with no barrier to nucleation or to mixing, though a bare metal atom reaches a compound only through its pure solid, and one atomic layer of the earlier film can react in each cycle, or in the whole of a reactant's run by itself. Many windows rest on that depth. Si or B that nothing takes up stays adsorbed, so its dose limits itself by assumption. Bare foreign adatoms that are under 1e-20 a site name no solid, unless the face also holds islands of them, or bare carbon chains.", "crowding": "A fragment's binding weakens as in DFT's layers of it, or of one with the same two or more atoms other than H, and steeply beyond the densest, which a small cell can make too sharp for a large ligand. Any other, and NH3, is raised by the layer's spreading pressure times its van der Waals footprint, and if it's volatile by at most its binding. Any attraction in DFT's layers is left out, unless single atoms gather into islands. A gas with a calculated vapour pressure counts as volatile above 1e-4 Pa, a sharp switch that can itself start or stop the growth. Only this cycle's own layers lend their curves, so another cycle on this face may crowd the same fragment differently. A molecule that may lie on top of the layer takes almost no room, so one that evaporates slowly can pile up past a layer. A metal complex's saddle is raised as its reactants are, and any other by the mean of its two sides. There are no hydrogen bonds between unlike species, so NH3 and H2O are hindered too much. In 5678 of our rev-vdW-DF2 calculations of a fragment or a saddle in a layer of another, made after this rule was chosen, the mean rise was 0.52 eV, and 0.80 eV by this rule, whose mean error was 0.50 eV (77% of the rises' mean size). 40% of those layers were of O, CO, Cl or F, and 75% on pure metals. A full layer can jam, since a step's products need their whole size in it, which can give a false lack of growth. Growth can be very sensitive to those sizes: making one residue 7% smaller cut one cycle's a hundredfold, and giving fragments that differ only in H their own sizes, in place of one, moved some onsets by over 200 K, in several functionals alike. The model also assumes that H crowds only H, that bare metal atoms crowd only each other, that a co-reactant's own O, N, halogen, Si, B, Al or Zn species crowd only each other (but for O beside a halide or oxide precursor), and that all the rest crowd each other. In DFT's layers those groups do crowd each other. The assumption stands in for a real layer's defects and for reactions on top of it, so the groups' amounts can add up to more than a real face holds. One further run has a single group. Where a layer was calculated in two cells, and its lone fragment binds more strongly in the wider one than in the narrower, that gain is left out, as is any smaller repulsion."}, "checks_against_measurements": ["This model missed our pass mark against published processes (70% of each outcome right, and temperatures within 50 K, better than guessing their median and 75% in order). So did an earlier version, whose cases guided its changes. It ran at its own doses, on flat faces, and is fitted to no case, but wasn't built blind to any. Growth counted, self-limited or not, at any temperature that the paper tried, unless one foreign solid stayed favoured. The figures are rev-vdW-DF2's. Its new cases are too few for a pass. Of 6 processes that grew the metal, it grew it in 3, but all of those are just old cases with one more dose. In 6 that grew an oxide or a nitride, it grew no metal, but nothing else either. For 7 precursors, its temperatures of decomposition were a mean 219 K from the published ones (42% of the absolute temperature; +162 K with its sign), or 120 K (23%; +40 K) if their carbon can become graphite, against 85 K for guessing their median. Many of the published ones are only upper bounds, and one is disputed. On the old cases, which are no test of the changes, it grew the metal in 19 of the 24 that did (RPBE in 4, and rev-vdW-DF2 in 2 if every adsorbate crowds every other), and wrongly in 3 of the 11 that didn't. It was off by 78 K (16%; +58 K) in 18 lowest reported temperatures of growth, against 47 K for guessing, and by 267 K (50%; +255 K) in 8 of decomposition, or 126 K (24%; +37 K) with graphite, against 86 K. Temperatures outside 50 to 650 °C count as those ends, and without graphite 9 of the 15 precursors didn't decompose below 650 °C. Most of the processes that grew the metal burn the ligands of Ru, Rh or Ir, and none confirms the model's growth from a chloride, or of a silicide or an aluminide.", "The model also missed our pass mark on published processes for Co, Cu, Ni, Pt, W and four nitrides, with no silicide or aluminide among them. They were listed beforehand, but the model was then changed after runs on closely related cycles, and a few weren't calculated. In rev-vdW-DF2 it grew the metal in 13 of 15 that did (7 if every adsorbate crowds every other, and 4 in RPBE), though two of those were only a Cu precursor's own decomposition. The count stayed at 13 until more of nitrogen's steps were added, which made it 14, but that came after these results had been seen, so the gain is no test. It grew the metal in just 2 of 12 more that had been set aside as poorer tests. It grew a conducting nitride in 2 of 10 that did, and only from 450 °C. Of 28 that gave an oxide, another nitride or nothing, it wrongly grew the conductor in 11 (4 with that crowding), and nothing in 14. With O₂ or O₃ as the only co-reactant, all 12 processes of Co, Cu, Ni and W really gave oxides, but it gave the metal in 7. It was off by a mean 122 K (23% of the absolute temperature; +89 K with its sign) in 11 lowest reported temperatures of growth, most of all on the nitrides, against 79 K for guessing their median. In 11 temperatures of decomposition, many only bounds and none on Cu or Ni, it was off by 264 K (51%; +264 K), or 135 K (26%; +84 K) with graphite, against 66 K. Those figures count as 650 °C the 2 that didn't grow below that, and the 7 that didn't decompose (1 with graphite).", "Against the tabulated enthalpies of 26 whole reactions of 12 precursors (halides, carbonyls and RuO₄), for each molecule of precursor, the mean absolute error was 1.57 eV (47% of the mean size) in rev-vdW-DF2, 1.59 (47%) in r²SCAN+rVV10, 1.94 (57%) in optB88-vdW and 1.76 (52%) in RPBE. Every one was too far uphill in every method, so the methods' spread doesn't show this error. VASP repeated three of them in all but RPBE, and was a further 0.05 to 0.36 eV uphill (2% to 13% of the error). In rev-vdW-DF2, 93 differences between them of over 0.3 eV (5.1 on average) were 15% off, and 95% had the right sign. So rev-vdW-DF2 missed our pass mark (0.5 eV and 15%). For 3 that burn two precursors' ligands, the mean absolute error was 5.53 eV (8.9% of the mean size) in rev-vdW-DF2, 4.46 (7.1%) in r²SCAN+rVV10, 5.67 (9.1%) in optB88-vdW and 4.88 (7.8%) in RPBE. So rev-vdW-DF2 missed our pass mark (the same).", "Against 15 barriers of small molecules on Ru, Rh, Ir and NiAl, derived from measurements (three are those of functionals that match molecular beams, one of them RPBE), the mean absolute error was 0.41 eV (46% of the mean size) in rev-vdW-DF2, 0.50 (55%) in r²SCAN+rVV10, 0.35 (39%) in optB88-vdW and 0.16 (18%) in RPBE. On average rev-vdW-DF2 put the 7 from the gas 0.56 eV (77%) too low, the 5 splittings on the surface 0.29 eV (31%) too low and the 3 recombinations 0.28 eV (22%) too high. In rev-vdW-DF2, 29 differences between them of over 0.2 eV (0.87 on average) were 58% off, and 86% had the right sign. So rev-vdW-DF2 missed our pass mark (0.2 eV and 25%, with differences under 50% off and 85% right in sign). RPBE met it. Trends between faces are barely tested. No measured case had a halogen, a precursor or a large ligand, or was on Mo or a silicide.", "Against 9 binding energies of H, O and small molecules on Ru, Rh and Ir, derived from measurements, the mean absolute error was 0.33 eV (29% of the mean size) in rev-vdW-DF2, 0.49 (43%) in r²SCAN+rVV10, 0.33 (29%) in optB88-vdW and 0.29 (25%) in RPBE. In rev-vdW-DF2, all of them were too strong. RPBE's error is mostly that of NH₃ and two alkanes, which it binds too weakly or not at all. In rev-vdW-DF2, 7 differences between them of over 0.2 eV (0.61 on average) were 25% off, and 100% had the right sign. So rev-vdW-DF2 missed our pass mark (0.2 eV and 25%, with differences under 50% off and 85% right in sign). Trends between faces are barely tested. No measured case had a halogen, a precursor or a large ligand, or was on Mo or a compound."], "this_network": {"fragments": 78, "steps": {"with a saddle": 112, "with no saddle on their lowest proposed path": 3, "with an estimated top": 3, "dropped, since a fragment of theirs falls apart by itself": 3, "left out for want of a value": 1}, "layers": 18, "left_out": ["SiCl* + H* → HCl* + Si*"]}, "how_steps_are_given": "Each functional's list is the reaction energy and the barrier (electronic, in eV), and log10 of the rate constant per second at 200, 300 and 400 °C. All are for the bare face, and count from reactants that lie apart, so crowding changes them. A rate is the constant times each reactant's coverage, and a landing's is for one site at its dose's pressure. The bonds and the prefactor are rev-vdW-DF2's, and the prefactor goes with the electronic barrier at 300 °C. The lists of fastest steps rank only scissions, chosen transfers and desorption, and not additions or most other reverse steps, which may be faster.", "cycle": {"simulation": "rev-vdW-DF2's at 400 °C", "outcome": "no growth of TiSi2, with solid SiC favoured", "route": "A closed route for one unit of film, which doesn't run at any useful rate. It's pieced together from the commonest steps in any of that simulation's cycles, with a preference for taking up a co-reactant and for ordinary by-products.", "net": {"reaction": "Ti(N(CH3)2)4(g) + 2 SiH3Cl(g) → TiSi2(s) + 2 HN(CH3)2(g) + 2 CH3NCH2(g) + 2 H2(g) + 2 HCl(g)", "electronic energy, and free energy at 200, 300 and 400 °C with each gas at 1 bar, in eV": {"rev-vdW-DF2": [3.62, 0.3, -0.35, -0.99], "r²SCAN+rVV10": [4.07, 0.75, 0.1, -0.54], "optB88-vdW": [4.28, 0.95, 0.31, -0.33], "RPBE": [3.09, -0.24, -0.88, -1.52]}, "agreement": "The functionals disagree on the sign at 300 °C, where they differ by up to 1.19 eV, or 290% of its mean size.", "by_other_methods": {"about": "Enthalpy at 298 K, partly from measurement. The gases and the solid's free atoms are in each method, in Gaussians, with rev-vdW-DF2's vibrations. The atoms condense by their elements' measured enthalpies of sublimation (CRC Handbook, 2000), and a compound forms from its elements in rev-vdW-DF2. It has no spin–orbit coupling, whose lowering of a heavy atom would put deposition further downhill. No rate or simulation uses it. Against the tabulated enthalpies of 12 reductions of gaseous halides and oxides by H₂, the mean absolute error was 0.46 eV (20% of the mean size) in ωB97M-V, 0.55 (23%) in ωB97M(2) and 0.35 (15%) in CCSD(T). So ωB97M-V missed our pass mark (0.5 eV and 15%). On the 26 reactions by which the slabs' methods were checked, the mean absolute error was 0.72 eV (21% of the mean size) in ωB97M-V, 0.85 (25%) in ωB97M(2) and 0.32 (9.4%) in CCSD(T). On the 3 that burn ligands, the mean absolute error was 1.68 eV (2.7% of the mean size) in ωB97M-V, 1.68 (2.7%) in ωB97M(2) and 0.32 (2.1%) in CCSD(T) (on the 1 that gave a value). No scored case had Rh or Ir.", "enthalpy_at_25_°C_eV": {"CCSD(T)": 3.17, "ωB97M-V": 2.71, "ωB97M(2)": 3.06}}}, "doses": [{"dose": "Ti(N(CH3)2)4", "sum": "Ti(N(CH3)2)4(g) + 2 Si* → TiSi2(s) + 2 HN(CH3)2(g) + 2 CH3NCH2(g)", "steps": [{"step": "Ti(N(CH3)2)4(g) → Ti(N(CH3)2)4*", "rev-vdW-DF2": [-2.84, 0.0, 3.7, 3.7, 3.7], "r²SCAN+rVV10": [-3.1, 0.0, 3.7, 3.7, 3.7], "optB88-vdW": [-2.9, 0.0, 3.7, 3.7, 3.7], "RPBE": [0.13, 0.13, -10.2, -9.7, -9.3]}, {"step": "Ti(N(CH3)2)4* → Ti(N(CH3)2)3* + N(CH3)2*", "note": "Its lowest proposed path had no saddle. Any further barrier is the height of a pose on that path over the lowest one.", "rev-vdW-DF2": [-1.56, 0.12, 12.7, 12.9, 13.1], "r²SCAN+rVV10": [-1.53, 0.2, 11.9, 12.3, 12.6], "optB88-vdW": [-1.58, 0.03, 13.0, 13.1, 13.1], "RPBE": [-2.05, 0.0, 13.0, 13.1, 13.1], "log10_prefactor": 14.0}, {"step": "Ti(N(CH3)2)3* → Ti(N(CH3)2)2* + N(CH3)2*", "rev-vdW-DF2": [-0.16, 1.09, 0.9, 3.0, 4.4], "r²SCAN+rVV10": [-0.09, 1.2, -0.2, 2.0, 3.6], "optB88-vdW": [-0.15, 1.05, 1.4, 3.4, 4.7], "RPBE": [-0.3, 1.05, 1.3, 3.3, 4.7], "bonds_at_the_saddle": "Ti–N 2.89 Å", "log10_prefactor": 12.5}, {"step": "Ti(N(CH3)2)2* → Ti(CH3NCH2)(N(CH3)2)* + H*", "rev-vdW-DF2": [0.17, 0.48, 8.2, 8.8, 9.3], "r²SCAN+rVV10": [0.2, 0.53, 7.6, 8.3, 8.9], "optB88-vdW": [0.17, 0.55, 7.4, 8.2, 8.8], "RPBE": [0.21, 0.66, 6.2, 7.2, 7.9], "bonds_at_the_saddle": "C–H 1.77 Å", "log10_prefactor": 13.0}, {"step": "Ti(CH3NCH2)(N(CH3)2)* → Ti(N(CH3)2)* + CH3NCH2*", "rev-vdW-DF2": [0.89, 1.59, -4.1, -1.2, 0.8], "r²SCAN+rVV10": [0.96, 1.82, -6.5, -3.2, -0.9], "optB88-vdW": [0.96, 1.65, -4.8, -1.8, 0.3], "RPBE": [1.04, 1.82, -6.5, -3.2, -0.9], "bonds_at_the_saddle": "Ti–N 2.77 Å", "log10_prefactor": 12.8}, {"step": "Ti(N(CH3)2)* → Ti(CH3NCH2)* + H*", "rev-vdW-DF2": [0.27, 0.58, 7.7, 8.6, 9.2], "r²SCAN+rVV10": [0.29, 0.6, 7.5, 8.4, 9.0], "optB88-vdW": [0.28, 0.64, 7.1, 8.0, 8.7], "RPBE": [0.26, 0.63, 7.2, 8.1, 8.8], "bonds_at_the_saddle": "C–H 1.53 Å", "log10_prefactor": 13.7}, {"step": "Ti(CH3NCH2)* → Ti* + CH3NCH2*", "note": "Its lowest proposed path had no saddle. Any further barrier is the height of a pose on that path over the lowest one.", "rev-vdW-DF2": [0.35, 0.7, 5.8, 7.1, 8.1], "r²SCAN+rVV10": [0.35, 0.72, 5.6, 7.0, 8.0], "optB88-vdW": [0.38, 0.69, 5.8, 7.2, 8.2], "RPBE": [0.56, 0.78, 5.0, 6.5, 7.5], "log10_prefactor": 13.3}, {"step": "N(CH3)2* + H* → HN(CH3)2*", "times": "2", "rev-vdW-DF2": [-0.23, 0.68, 5.4, 6.7, 7.6], "r²SCAN+rVV10": [-0.36, 0.65, 5.7, 6.9, 7.8], "optB88-vdW": [-0.22, 0.72, 5.0, 6.3, 7.3], "RPBE": [-0.32, 0.67, 5.5, 6.7, 7.6], "bonds_at_the_saddle": "N–H 1.51 Å", "log10_prefactor": 12.6}, {"step": "HN(CH3)2* → HN(CH3)2(g)", "times": "2", "rev-vdW-DF2": [1.69, 1.69, -0.4, 2.5, 4.5], "r²SCAN+rVV10": [1.8, 1.8, -1.6, 1.5, 3.7], "optB88-vdW": [1.75, 1.75, -1.0, 2.0, 4.1], "RPBE": [0.93, 0.93, 7.6, 9.1, 10.2], "log10_prefactor": 17.3}, {"step": "CH3NCH2* → CH3NCH2(g)", "times": "2", "rev-vdW-DF2": [2.22, 2.22, -4.5, -0.5, 2.2], "r²SCAN+rVV10": [2.39, 2.39, -6.3, -2.0, 0.9], "optB88-vdW": [2.22, 2.22, -4.5, -0.5, 2.2], "RPBE": [1.25, 1.25, 5.9, 8.0, 9.5], "log10_prefactor": 19.0}, {"step": "Ti* → Ti(s)", "reaction_energy_eV": {"rev-vdW-DF2": -0.28, "r²SCAN+rVV10": -0.21, "optB88-vdW": -0.27, "RPBE": -0.27}}, {"step": "1/2 Ti(s) + Si* → 1/2 TiSi2(s)", "times": "2", "reaction_energy_eV": {"rev-vdW-DF2": -0.21, "r²SCAN+rVV10": -0.22, "optB88-vdW": -0.13, "RPBE": -0.18}}]}, {"dose": "SiH3Cl", "sum": "2 SiH3Cl(g) → 2 H2(g) + 2 HCl(g) + 2 Si*", "steps": [{"step": "SiH3Cl(g) → SiH3Cl*", "times": "2", "rev-vdW-DF2": [-1.58, 0.0, 5.0, 5.0, 4.9], "r²SCAN+rVV10": [-1.61, 0.0, 5.0, 5.0, 4.9], "optB88-vdW": [-1.51, 0.0, 5.0, 5.0, 4.9], "RPBE": [-0.7, 0.0, 5.0, 5.0, 4.9]}, {"step": "SiH3Cl* → SiH2Cl* + H*", "times": "2", "rev-vdW-DF2": [-0.27, 0.02, 13.0, 13.1, 13.1], "r²SCAN+rVV10": [-0.38, 0.01, 13.0, 13.1, 13.1], "optB88-vdW": [-0.2, 0.03, 13.0, 13.0, 13.0], "RPBE": [-0.37, 0.01, 13.0, 13.1, 13.1], "bonds_at_the_saddle": "Si–H 1.91 Å", "log10_prefactor": 13.2}, {"step": "SiH2Cl* → SiHCl* + H*", "times": "2", "rev-vdW-DF2": [-0.27, 0.35, 10.2, 10.8, 11.2], "r²SCAN+rVV10": [-0.26, 0.39, 9.8, 10.4, 10.9], "optB88-vdW": [-0.25, 0.38, 9.9, 10.5, 10.9], "RPBE": [-0.1, 0.35, 10.2, 10.8, 11.2], "bonds_at_the_saddle": "Si–H 2.16 Å", "log10_prefactor": 13.9}, {"step": "SiHCl* → SiCl* + H*", "times": "2", "note": "In DFT further bonds parted beyond its top.", "rev-vdW-DF2": [0.33, 0.37, 9.5, 10.2, 10.6], "r²SCAN+rVV10": [0.37, 0.49, 8.3, 9.2, 9.8], "optB88-vdW": [0.33, 0.38, 9.4, 10.1, 10.5], "RPBE": [0.2, 0.4, 9.2, 9.9, 10.4], "bonds_at_the_saddle": "Si–H 2.22 Å", "log10_prefactor": 13.4}, {"step": "SiCl* → Cl* + Si*", "times": "2", "rev-vdW-DF2": [-1.02, 0.01, 12.1, 12.1, 12.1], "r²SCAN+rVV10": [-0.97, 0.02, 12.0, 12.0, 12.0], "optB88-vdW": [-1.07, 0.01, 12.1, 12.1, 12.1], "RPBE": [-0.91, 0.02, 12.0, 12.0, 12.1], "bonds_at_the_saddle": "Si–Cl 2.11 Å", "log10_prefactor": 12.2}, {"step": "Cl* + H* → HCl(g)", "times": "2", "note": "No minimum was found for HCl*, whose pieces stand for it.", "rev-vdW-DF2": [2.25, 2.25, -8.7, -4.5, -1.7], "r²SCAN+rVV10": [2.33, 2.33, -9.5, -5.2, -2.3], "optB88-vdW": [2.33, 2.33, -9.5, -5.2, -2.2], "RPBE": [1.76, 1.76, -3.4, -0.2, 2.0], "log10_prefactor": 15.3}, {"step": "2 H* → H2*", "times": "2", "rev-vdW-DF2": [0.09, 0.53, 7.7, 8.7, 9.4], "r²SCAN+rVV10": [0.08, 0.51, 8.0, 8.9, 9.5], "optB88-vdW": [0.07, 0.58, 7.2, 8.2, 9.0], "RPBE": [0.02, 0.5, 8.0, 8.9, 9.6], "bonds_at_the_saddle": "H–H 1.12 Å", "log10_prefactor": 13.3}, {"step": "H2* → H2(g)", "times": "2", "rev-vdW-DF2": [0.39, 0.39, 10.4, 10.9, 11.3], "r²SCAN+rVV10": [0.43, 0.43, 9.9, 10.5, 11.0], "optB88-vdW": [0.38, 0.38, 10.4, 11.0, 11.3], "RPBE": [0.17, 0.17, 12.7, 12.8, 12.9], "log10_prefactor": 14.3}]}]}, "competing_reactions": {"fastest_steps_of_each_reactant_and_ligand": {"Ti(N(CH3)2)4*": [{"step": "Ti(N(CH3)2)4* → Ti(N(CH3)2)3* + N(CH3)2*", "values": "as above"}, {"step": "Ti(N(CH3)2)4* + H* → Ti(N(CH3)2)3* + HN(CH3)2*", "note": "Its top isn't a converged saddle, but is held where a learned potential's was.", "rev-vdW-DF2": [-1.8, 0.84, 6.1, 7.7, 8.8], "r²SCAN+rVV10": [-1.89, 0.93, 5.2, 6.9, 8.1], "optB88-vdW": [-1.79, 0.81, 6.5, 8.0, 9.0], "RPBE": [-2.37, 0.42, 10.7, 11.4, 12.0], "log10_prefactor": 15.1}, {"step": "Ti(N(CH3)2)4* → Ti(CH3NCH2)(N(CH3)2)3* + H*", "rev-vdW-DF2": [-0.34, 0.91, 5.1, 6.5, 7.5], "r²SCAN+rVV10": [-0.29, 1.0, 4.1, 5.7, 6.8], "optB88-vdW": [-0.29, 0.99, 4.2, 5.8, 6.9], "RPBE": [-0.21, 1.08, 3.4, 5.1, 6.3], "bonds_at_the_saddle": "C–H 1.65 Å", "log10_prefactor": 14.5}, {"step": "Ti(N(CH3)2)4* → Ti(N(CH3)2)4(g)", "rev-vdW-DF2": [2.84, 2.84, -4.7, 0.3, 3.8], "r²SCAN+rVV10": [3.1, 3.1, -7.5, -2.0, 1.9], "optB88-vdW": [2.9, 2.9, -5.3, -0.2, 3.4], "RPBE": [-0.13, 0.0, 13.0, 13.1, 13.1], "log10_prefactor": 25.3}], "SiH3Cl*": [{"step": "SiH3Cl* → SiH2Cl* + H*", "values": "as above"}, {"step": "SiH3Cl* → SiH3* + Cl*", "rev-vdW-DF2": [-1.11, 0.21, 10.6, 11.0, 11.2], "r²SCAN+rVV10": [-1.25, 0.2, 10.7, 11.0, 11.3], "optB88-vdW": [-1.12, 0.19, 10.8, 11.1, 11.4], "RPBE": [-1.19, 0.2, 10.6, 11.0, 11.3], "bonds_at_the_saddle": "Si–Cl 3.07 Å", "log10_prefactor": 12.8}, {"step": "SiH3Cl* → SiH3Cl(g)", "rev-vdW-DF2": [1.58, 1.58, -0.1, 2.8, 4.7], "r²SCAN+rVV10": [1.61, 1.61, -0.4, 2.5, 4.5], "optB88-vdW": [1.51, 1.51, 0.7, 3.4, 5.2], "RPBE": [0.7, 0.7, 9.3, 10.5, 11.3], "log10_prefactor": 16.7}], "N(CH3)2*": [{"step": "N(CH3)2* → CH3NCH2* + H*", "rev-vdW-DF2": [-0.03, 1.08, 1.3, 3.1, 4.3], "r²SCAN+rVV10": [-0.08, 1.05, 1.7, 3.4, 4.6], "optB88-vdW": [0.04, 1.2, 0.1, 2.1, 3.4], "RPBE": [0.3, 1.47, -2.8, -0.4, 1.4], "bonds_at_the_saddle": "C–H 1.64 Å", "log10_prefactor": 12.6}]}, "the_precursor_alone": {"about": "One dose and purge of the precursor on the clean face at 400 °C, in rev-vdW-DF2's simulation.", "gases_given_off_less_taken_up_per_nm2": {"H2(g)": 30, "HCN(g)": 11, "Ti(N(CH3)2)4(g)": -3.2, "HN(CH3)2(g)": 0.52, "CH3NCH2(g)": 0.22}, "left_on_each_nm2": {"C2*": 6.3, "Si*": 2.5, "N*": 0.75, "SiN(CH3)2*": 0.23}, "one_of_its_routes": "2/3 TiSi2(s) + Ti(N(CH3)2)4(g) → 1/3 Ti5Si4(s) + 4 HCN(g) + 10 H2(g) + 2 C2*", "steps": [{"step": "Ti(N(CH3)2)4(g) → Ti(N(CH3)2)4*", "values": "as above"}, {"step": "Ti(N(CH3)2)4* → Ti(N(CH3)2)3* + N(CH3)2*", "values": "as above"}, {"step": "Ti(N(CH3)2)3* → Ti(N(CH3)2)2* + N(CH3)2*", "values": "as above"}, {"step": "Ti(N(CH3)2)2* → Ti(CH3NCH2)(N(CH3)2)* + H*", "values": "as above"}, {"step": "Ti(CH3NCH2)(N(CH3)2)* → Ti(N(CH3)2)* + CH3NCH2*", "values": "as above"}, {"step": "Ti(N(CH3)2)* → Ti(CH3NCH2)* + H*", "values": "as above"}, {"step": "Ti(CH3NCH2)* → Ti* + CH3NCH2*", "values": "as above"}, {"step": "N(CH3)2* → CH3NCH2* + H*", "times": "2", "values": "as above"}, {"step": "CH3NCH2* → CH3NCH* + H*", "times": "4", "rev-vdW-DF2": [0.11, 0.6, 8.6, 9.5, 10.1], "r²SCAN+rVV10": [0.14, 0.67, 7.8, 8.9, 9.6], "optB88-vdW": [0.14, 0.66, 8.0, 9.0, 9.7], "RPBE": [0.22, 0.7, 7.5, 8.5, 9.3], "bonds_at_the_saddle": "C–H 1.68 Å", "log10_prefactor": 14.7}, {"step": "CH3NCH* → CH3NC* + H*", "times": "4", "rev-vdW-DF2": [0.45, 0.75, 7.5, 8.7, 9.5], "r²SCAN+rVV10": [0.56, 0.85, 6.4, 7.8, 8.7], "optB88-vdW": [0.44, 0.8, 7.0, 8.3, 9.2], "RPBE": [0.41, 0.71, 7.9, 9.0, 9.8], "bonds_at_the_saddle": "C–H 1.67 Å", "log10_prefactor": 15.3}, {"step": "CH3NC* → CH2NC* + H*", "times": "4", "rev-vdW-DF2": [0.5, 0.84, 4.7, 6.0, 6.9], "r²SCAN+rVV10": [0.54, 0.87, 4.4, 5.7, 6.7], "optB88-vdW": [0.49, 0.9, 4.1, 5.5, 6.5], "RPBE": [0.56, 1.02, 2.7, 4.4, 5.5], "bonds_at_the_saddle": "C–H 1.74 Å", "log10_prefactor": 13.4}, {"step": "CH2NC* → CN* + CH2*", "times": "4", "rev-vdW-DF2": [-0.79, 0.99, 2.7, 4.4, 5.7], "r²SCAN+rVV10": [-0.95, 1.01, 2.5, 4.3, 5.5], "optB88-vdW": [-0.74, 1.0, 2.6, 4.3, 5.6], "RPBE": [-0.48, 1.2, 0.5, 2.6, 4.1], "bonds_at_the_saddle": "N–C 2.00 Å", "log10_prefactor": 13.1}, {"step": "CH2* → CH* + H*", "times": "4", "rev-vdW-DF2": [0.16, 0.8, 5.6, 7.0, 7.9], "r²SCAN+rVV10": [0.13, 0.88, 4.8, 6.2, 7.3], "optB88-vdW": [0.1, 0.83, 5.3, 6.7, 7.6], "RPBE": [0.25, 0.82, 5.4, 6.7, 7.7], "bonds_at_the_saddle": "C–H 1.66 Å", "log10_prefactor": 13.9}, {"step": "CH* → C* + H*", "times": "4", "rev-vdW-DF2": [0.74, 1.53, -1.9, 0.7, 2.6], "r²SCAN+rVV10": [0.84, 1.72, -4.0, -1.0, 1.1], "optB88-vdW": [0.7, 1.61, -2.8, 0.0, 2.0], "RPBE": [0.85, 1.56, -2.3, 0.4, 2.3], "bonds_at_the_saddle": "C–H 1.71 Å", "log10_prefactor": 14.2}, {"step": "CN* + H* → HCN*", "times": "4", "rev-vdW-DF2": [-0.13, 0.58, 7.3, 8.4, 9.2], "r²SCAN+rVV10": [-0.14, 0.62, 6.9, 8.1, 8.9], "optB88-vdW": [-0.24, 0.59, 7.3, 8.4, 9.2], "RPBE": [-0.23, 0.44, 8.8, 9.6, 10.2], "bonds_at_the_saddle": "C–H 1.54 Å", "log10_prefactor": 13.5}, {"step": "HCN* → HCN(g)", "times": "4", "rev-vdW-DF2": [2.09, 2.09, -4.6, -0.8, 1.8], "r²SCAN+rVV10": [2.2, 2.2, -5.7, -1.8, 1.0], "optB88-vdW": [2.12, 2.12, -4.9, -1.0, 1.6], "RPBE": [1.32, 1.32, 3.7, 6.0, 7.6], "log10_prefactor": 17.6}, {"step": "2 C* → C2*", "times": "2", "rev-vdW-DF2": [-0.7, 0.98, 2.5, 4.3, 5.5], "r²SCAN+rVV10": [-0.61, 1.2, 0.1, 2.3, 3.9], "optB88-vdW": [-0.44, 1.04, 1.8, 3.7, 5.0], "RPBE": [-0.84, 0.9, 3.3, 5.0, 6.1], "bonds_at_the_saddle": "C–C 2.20 Å", "log10_prefactor": 12.9}, {"step": "2 H* → H2*", "times": "10", "values": "as above"}, {"step": "H2* → H2(g)", "times": "10", "values": "as above"}, {"step": "Ti* → Ti(s)", "values": "as above"}, {"step": "5/6 TiSi2(s) → 1/6 Ti5Si4(s) + Si*", "times": "2", "reaction_energy_eV": {"rev-vdW-DF2": -0.44, "r²SCAN+rVV10": -0.5, "optB88-vdW": -0.53, "RPBE": -0.46}}, {"step": "1/2 Ti(s) + Si* → 1/2 TiSi2(s)", "times": "2", "values": "as above"}]}, "by_thermodynamics": {"about": "Each reactant's most favourable overall reaction by itself or with the film, whatever its rate, among the calculated solids and this network's gases, by rev-vdW-DF2's free energy at 300 °C.", "Ti(N(CH3)2)4": {"reaction": "11/3 TiSi2(s) + Ti(N(CH3)2)4(g) → 22/3 SiC(s) + 2/3 TiC(s) + 4 TiN(s) + 12 H2(g)", "electronic energy, and free energy at 200, 300 and 400 °C with each gas at 1 bar, in eV": {"rev-vdW-DF2": [-8.92, -16.74, -17.83, -18.94], "r²SCAN+rVV10": [-9.59, -17.41, -18.49, -19.6], "optB88-vdW": [-10.24, -18.06, -19.14, -20.25], "RPBE": [-4.33, -12.15, -13.23, -14.34]}, "agreement": "The functionals agree on the sign at 300 °C, where they differ by up to 5.91 eV, or 34% of its mean size."}, "SiH3Cl": {"reaction": "1/4 TiSi2(s) + SiH3Cl(g) → 3/2 Si(s) + 1/4 TiCl4(g) + 3/2 H2(g)", "electronic energy, and free energy at 200, 300 and 400 °C with each gas at 1 bar, in eV": {"rev-vdW-DF2": [-0.28, -0.62, -0.68, -0.75], "r²SCAN+rVV10": [-0.23, -0.58, -0.64, -0.7], "optB88-vdW": [-0.35, -0.69, -0.76, -0.82], "RPBE": [-0.1, -0.44, -0.5, -0.57]}, "agreement": "The functionals agree on the sign at 300 °C, where they differ by up to 0.26 eV, or 40% of its mean size."}}, "decomposition_in_the_gas": {"method": "Single points in Gaussian bases in our DFT code, on PBE0-D3(BJ) structures, for the single steps that a search with the learned potential OrbMol-v2 found likeliest. Saddles have transition-state theory's rates, and bonds that break without one a ceiling, from rejoining at every collision. The rates are for 10 Pa of the vapour in 100 Pa of N2, and are forward ones alone, so less is lost where the products rejoin. Surfaces, chains and routes of several steps aren't counted, and can be far faster. Against 5 measured rates of silanes' and aluminium alkyls' eliminations at high pressure, the rates were off by a mean factor of 18.1 in ωB97M-V, 19.8 in PBE0-D3(BJ) and 86.0 in r²SCAN-D4. As free-energy barriers, in ωB97M-V, 8 differences between them of over 0.2 eV (0.68 on average) were 29% off, and 100% had the right sign. So ωB97M-V missed our pass mark (tenfold, with differences under 50% off and 85% right in sign). No transition metal's rate was checked, nor the slowing at low pressure. These rates aren't in the simulation.", "Ti(N(CH3)2)4": {"fastest_at_400_°C": "Ti(N(CH3)2)4 → Ti(CH3NCH2)(N(CH3)2)2 + HN(CH3)2", "log10 of the calculated channels' forward rate per second at 200, 300 and 400 °C": {"ωB97M-V": [-4.0, -1.0, 1.2], "PBE0-D3(BJ)": [-3.4, 0.4, 2.3], "r²SCAN-D4": [-4.3, -0.2, 2.1], "ωB97M(2)": [-3.9, -0.7, 1.4], "CCSD(T)": [-4.5, -0.7, 1.4]}}, "SiH3Cl": {"fastest_at_400_°C": "SiH3Cl → SiHCl + H2", "log10 of the calculated channels' forward rate per second at 200, 300 and 400 °C": {"ωB97M-V": [-16.1, -11.2, -7.7], "PBE0-D3(BJ)": [-14.9, -10.2, -6.9], "r²SCAN-D4": [-14.4, -9.8, -6.6], "ωB97M(2)": [-17.2, -12.1, -8.5], "CCSD(T)": [-16.5, -11.5, -8.0]}}}}, "simulated_growth": {"about": "Simulated every 25 °C. Growth is the metal's atoms a nm² in the last cycle, and counts from 0.15. It's unlimited, as in chemical vapour deposition, if it's over 30 or if a dose of the precursor by itself still deposits over a quarter as much after 200 to 1,900 s of it, on the shared steps, which lack any traps or routes that this cycle's add. That deposit may then still be changing, by tenfold or more. What one reactant deposits otherwise is named at about that share, and etching is a net loss of the metal. Such rates assume an endless supply of gas. Self-limited growth needn't be saturated, since the cycle may clear the residues that stop a reactant by itself. A window is where growth is self-limited, the metal's share of the deposit is within 9 at.% of the film's, the precursor doesn't go on depositing with its residues, and no foreign solid is named. One is named only if it's favoured at the end of every dose (in unlimited growth, of the precursor's), among the elements and the incomplete set of compounds, nearly all binary, that were calculated. The face also has to hold over one atom a nm² of each of its foreign elements, even if only in whole ligands, so a solid may be favoured within a window too. Of several, the one that gains most for each of its atoms is named, though another may be more stable. All four functionals put every checked deposition from a halide, a carbonyl or RuO4 too far uphill, by about half of its enthalpy's mean size, so a lack of growth, or etching, may be false even where they agree.", "doubt": "The precursor's carbon has no sink in the model's main runs, so any that stays shuts the face, and limits the growth by assumption. A lack of deposition by the precursor alone, or a window's upper end, is therefore no sign that it's stable. In the other limit, if its carbon can also become graphite with no barrier, which may be too easy, the precursor alone first goes on depositing at 375 °C in rev-vdW-DF2. Only bare C atoms and chains become graphite, so any other fragments can jam the face, and delay that by over 100 K. Near or below the simulated amounts of Si*, DFT's layers rebuild the face or react, so their saturation is unsure, and a real face may go on reacting.", "rev-vdW-DF2": {"outcomes": {"50 to 650 °C": "no growth of TiSi2, with solid SiC favoured"}, "°C": [100, 150, 200, 250, 300, 350, 400], "Ti in a cycle": [0, 0, 0, 0.0077, 0, 0, 0], "Si in a cycle": [0, 0, 0, 0.015, 0, 0, 0], "Ti from the precursor alone, with no sink for its carbon": [0, 0, 0, 0.025, 0, 0, 0], "Ti from the precursor alone, if its residues can form solids, and its carbon graphite, with no barrier": [0, 0, 0, 0.028, 0.0065, 0.0081, 30], "still_changing_in_the_last_cycle": "250 °C", "C left in broken ligands by its first dose": [3.7, 11, 11, 11, 11, 13, 13], "at_400_°C_where_the_cycles_give_no_growth": {"left_on_each_nm2": {"Si*": 17, "C2*": 6.7, "N*": 0.94}, "most_limiting_step": "None was found within a few cycles, but making CH3NCH2* → CH3NCH2(g) ten times faster both ways helps later. Over the last 20 of 200 more cycles the mean growth is 0.00062 with that haste, and 0.00033 without. No other step was followed so long."}}, "r²SCAN+rVV10": {"outcomes": {"50 to 650 °C": "no growth of TiSi2, with solid SiC favoured"}, "°C": [100, 150, 200, 250, 300, 350, 400], "Ti in a cycle": [0, 0, 0, 0, 0.013, 0, 0], "Si in a cycle": [0, 0, 0, 0, 0.027, 0, 0], "Ti from the precursor alone, with no sink for its carbon": [0, 0, 0, 0, 0.0078, 0.0085, 0], "Ti from the precursor alone, if its residues can form solids, and its carbon graphite, with no barrier": [0, 0, 0, 0, 0.0089, 0.013, 0], "still_changing_in_the_last_cycle": "300 to 325 °C", "C left in broken ligands by its first dose": [3.4, 4.2, 11, 11, 11, 11, 11], "at_400_°C_where_the_cycles_give_no_growth": {"left_on_each_nm2": {"Si*": 17, "C2*": 6.2, "N*": 3.6}, "most_limiting_step": "The face is still slowly filling with C and N, of which the doses remove less than they bring."}}, "optB88-vdW": {"outcomes": {"50 to 650 °C": "no growth of TiSi2, with solid SiC favoured"}, "°C": [100, 150, 200, 250, 300, 350, 400], "Ti in a cycle": [0, 0, 0, 0.013, 0, 0, 0], "Si in a cycle": [0, 0, 0, 0.026, 0.0068, 0, 0], "Ti from the precursor alone, with no sink for its carbon": [0, 0, 0, 0, 0.027, 0, 0], "Ti from the precursor alone, if its residues can form solids, and its carbon graphite, with no barrier": [0, 0, 0, 0.007, 0.02, 0.0053, 11], "still_changing_in_the_last_cycle": "275 and 550 to 625 °C", "earlier_cycles_that_did_grow_where_the_last_doesn't,_if_ten_or_more": {"300 °C": 10}, "C left in broken ligands by its first dose": [4.3, 11, 11, 11, 11, 11, 14], "at_400_°C_where_the_cycles_give_no_growth": {"left_on_each_nm2": {"Si*": 17, "C2*": 7.1, "N*": 1.1}, "most_limiting_step": "None was found within a few cycles, but making CH3NCH2* → CH3NCH2(g) ten times faster both ways helps later. Over the last 20 of 200 more cycles the mean growth is 0.0019 with that haste, and 0.00099 without. No other step was followed so long."}}, "RPBE": {"outcomes": {"50 to 650 °C": "no growth of TiSi2"}, "°C": [100, 150, 200, 250, 300, 350, 400], "Ti in a cycle": [0, 0, 0, 0, 0, 0, 0], "Si in a cycle": [0, 0, 0, 0, 0, 0, 0], "Ti from the precursor alone, with no sink for its carbon": [0, 0, 0, 0, 0, 0, 0], "Ti from the precursor alone, if its residues can form solids, and its carbon graphite, with no barrier": [0, 0, 0, 0, 0, 0, 0], "C left in broken ligands by its first dose": [0, 0, 0, 0, 0, 0, 0], "at_400_°C_where_the_cycles_give_no_growth": {"left_on_each_nm2": {"Si*": 15}}}, "rev-vdW-DF2, if every adsorbate crowds every other": {"50 to 125 °C": "no growth of TiSi2", "150 to 200 °C": "no growth of TiSi2, with solid SiC favoured", "225 °C": "no growth of TiSi2, with solid Si3N4 favoured", "250 to 300 °C": "no growth of TiSi2", "325 to 350 °C": "no growth of TiSi2, with solid Si3N4 favoured", "375 to 650 °C": "no growth of TiSi2"}, "rev-vdW-DF2, if a metal atom can join or leave the film with one halogen, as at a kink": {"50 to 650 °C": "no growth of TiSi2, with solid SiC favoured"}}, "one_simulated_cycle": {"about": "Cycle 100 of rev-vdW-DF2's simulation at 400 °C, on each nm². Only the largest amounts are given.", "doses": [{"dose": "Ti(N(CH3)2)4", "gases_given_off_less_taken_up": {}, "left_after_its_purge": {"Si*": 17, "C2*": 6.7, "N*": 0.94}, "change_in_solids": {}}, {"dose": "SiH3Cl", "gases_given_off_less_taken_up": {}, "left_after_its_purge": {"Si*": 17, "C2*": 6.7, "N*": 0.94}, "change_in_solids": {}}]}, "simulated_window_up_to_400_°C": {"rev-vdW-DF2": "none", "r²SCAN+rVV10": "none", "optB88-vdW": "none", "RPBE": "none", "agreement": "No functional has one.", "rev-vdW-DF2, if every adsorbate crowds every other": "none", "rev-vdW-DF2, if the steps whose tops weren't found have no barrier": "none", "rev-vdW-DF2, if a metal atom can join or leave the film with one halogen, as at a kink": "none"}}